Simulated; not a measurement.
{"title": "Ga(CH₃)₃(g) → Ga(CH₃)₂* + CH₃*, at an adatom and the nearest rest atom (bare In and bare In) on InN(0001)-2×2 with In adatoms", "sort": "dissociative adsorption", "process": "epitaxy on InN from the vapour, or its doping, pretreatment or contamination", "equation": "Ga(CH₃)₃(g) → Ga(CH₃)₂* + CH₃*", "surface": "InN(0001)-2×2 with In adatoms: the face that ends in In, with one adatom over a second-layer atom (the T4 site) and one rest atom in each 2×2 unit. It is clean. The site is an adatom and the nearest rest atom (In and In), which are bare. In the equation, * marks a group on the surface.", "molecules": ["trimethylgallium"], "series": [{"series": "dissociative adsorption, as the crystal changes (reaction: Ga(CH₃)₃(g) → Ga(CH₃)₂* + CH₃*; face: (0001)-2×2 with metal adatoms; cover of the other sites: none; site: an adatom and the nearest rest atom)", "what_changes": "the crystal", "here": "InN, at an adatom and the nearest rest atom (bare In and bare In)"}, {"series": "dissociative adsorption, as the reaction changes (crystal: InN; face: (0001)-2×2 with metal adatoms; cover of the other sites: none; at an adatom and the nearest rest atom (bare In and bare In))", "what_changes": "the reaction", "here": "Ga(CH₃)₃(g) → Ga(CH₃)₂* + CH₃*"}, {"series": "dissociative adsorption, as the face changes (reaction: Ga(CH₃)₃(g) → Ga(CH₃)₂* + CH₃*; crystal: InN; cover of the other sites: none)", "what_changes": "the face", "here": "(0001)-2×2 with metal adatoms, at an adatom and the nearest rest atom (bare In and bare In)"}], "method": {"slab": "The slab has 8 atomic layers, and was built at the bulk's r²SCAN+rVV10 lattice constants. Its lowest two layers are held, as is the underside's ending of H on three dangling bonds in four and BF₃ on the fourth. The top's reconstruction and cover were chosen, and weren't tested against others. For this record DFT relaxed all but the 45 held atoms of the slab's 120 (In₅₁B₃N₄₈H₉F₉), in a periodic cell of 12.25 by 12.25 Å at 120° (1.30 nm²) that is 30 Å high.", "dft": "Plane-wave PAW DFT in our DFT code, with a cutoff of 570 eV (around which the plane waves fade out), a 2×2 mesh of k-points shifted from Γ by 0.5 and 0.5 of a step, Gaussian smearing of 0.02 eV and a dipole correction. Each gas is one molecule in a box, at the same cutoff. Structures were converged on r²SCAN+rVV10's own forces, to 0.03 eV/Å unless a doubt says otherwise, by our optimiser, in which a learned potential only chooses the next point. Each energy is then a single point with a search for lower electronic states, magnetic ones included. The values in HSE06-D3(BJ), rev-vdW-DF2 and RPBE are such single points on r²SCAN+rVV10's structures, and not those methods' own minima or saddles. RPBE has no dispersion term, so can put a state that dispersion binds, as it does a large adsorbed molecule, far too high.", "search": "Paths were searched with the potential PET-MAD (PET-MAD-S 1.6, learned from r²SCAN without spin), with D3(BJ) added. From 2 choices of reacting atoms it relaxed 303 poses with the bonds half made, tried to climb from 21 of them to saddles, and drove the bonds from 30 other starts, and found 40 paths, repeats included. The choices were of these sorts: Ga(CH₃)₂ goes to the In adatom and CH₃ to the In rest atom; Ga(CH₃)₂ goes to the In rest atom and CH₃ to the In adatom. One of the lowest paths was then tried in DFT. A path, or another reaction altogether, may exist.", "warnings": "The optimiser's points go through the program's interface for dynamics, which can warn of a trajectory's energy whenever the search jumps to an unrelated structure. A real change of electronic state at a given structure shows against its single point, and is then listed as a doubt."}, "known_errors": ["This sort of step missed our check against measurements. Against 3 measured activation energies of hydrides' and HCl's sticking on Si(001) and Ge(001), with zero-point terms added and the lowest of our mechanisms for each, r²SCAN+rVV10 was off by 0.33 eV on average (98% of their mean size), and too low in each. On the same structures the error was 0.26 eV (77%) in HSE06-D3(BJ), 0.21 eV (62%) in rev-vdW-DF2, 0.19 eV (57%) in RPBE. An apparent activation energy of sticking is only a rough measure of the saddle's energy from the gas.", "In 94 random steps of this kind, a second search with two to four times the tries found a path more than 0.1 eV lower, or one with no barrier, in 6, where barriers averaged 1.0 eV. Six slower ones hadn't ended, and neither search can find a mechanism that wasn't among its routes.", "On our structures, mostly of non-metals, VASP's single points repeated 133 of r²SCAN+rVV10's barriers to 0.008 eV on average (1% of their mean size), and 159 reaction energies to 0.012 eV (1%). A finer k-mesh moved such values by under 0.01 eV on average (under 1%), and by 0.17 eV at most.", "Energies are electronic ones, extrapolated to no smearing, with no zero-point, thermal or entropy terms and no spin–orbit coupling. They hold for this slab and coverage, and the slab's size wasn't varied for this case."], "doubts": ["Some of these results are doubtful; see the notes after them."], "reacting_bonds": {"where_the_product's_search_began": "Ga(CH₃)₂ goes to the In adatom and CH₃ to the In rest atom", "bonds_to_form": ["Ga121–In119", "C122–In3"], "bonds_to_break": ["Ga121–C122"]}, "outcome": "No path for this step was found, so the barrier is unknown. One search ended thus: “It reacted in another way first.” The product is the lowest that a separate search with the potential found, relaxed by DFT.", "values": [{"quantity": "barrier", "definition": "No path was found.", "eV": null}, {"quantity": "reaction energy", "definition": "The energy of the surface after the step less that of the reactants apart. It's negative where the step releases energy.", "eV": {"r²SCAN+rVV10": -1.26, "HSE06-D3(BJ)": -1.44, "rev-vdW-DF2": -0.95, "RPBE": 0.01}, "agreement": "The slab's 3 methods with dispersion agree on the sign, and span 0.49 eV, or 39% of r²SCAN+rVV10's value."}], "notes": ["In rev-vdW-DF2 the atoms' moments differ much from r²SCAN+rVV10's in the surface before the step.", "In RPBE the atoms' moments differ much from r²SCAN+rVV10's in the surface before the step."], "states": {"about": "All of these are r²SCAN+rVV10's, unless a key names another method. An atom's number is its place in the cell, and a bonded neighbour is any atom within about 1.3 times the sum of the covalent radii, which at a saddle can be a mere contact. Energies count from the surface before the step, with any arriving gas far away. Stiff vibrations are the harmonic ones above 1300 cm⁻¹, of the atoms around the reacting bonds alone. A slab's gap and edges are those of the whole thin slab at its k-points, surface states and underside included, so they aren't the material's own. Those points omit Γ, so they can overstate even the slab's gap, and serve only to compare states. Where a molecule has no bound empty level, its LUMO is a state of its box. The dipole is the whole cell's, and is positive where its positive end is on top.", "in_order": [{"state": "the surface before the step", "is": "a minimum", "bonded_neighbours_Å": {"In3": "N17 2.11, N15 2.11, N13 2.11", "In119": "In1 2.82, In4 2.84, In6 2.84"}, "bader_charges_e": {"In3": 1.45, "In119": 0.04}, "gap_eV": {"r²SCAN+rVV10": 0.1, "HSE06-D3(BJ)": 0.28}, "band_edges_from_the_vacuum_eV": {"r²SCAN+rVV10": {"highest_filled": -4.46, "lowest_empty": -4.36}, "HSE06-D3(BJ)": {"highest_filled": -4.49, "lowest_empty": -4.21}}, "dipole_e_Å": 1.6}, {"state": "the arriving gas", "is": "a molecule of GaC₃H₉", "lengths_Å": {"Ga121–C122": 1.96}, "stiff_vibrations_per_cm": [1447, 1454, 3021, 3091, 3118], "bonded_neighbours_Å": {"Ga121": "C130 1.96, C122 1.96, C126 1.96", "C122": "H125 1.09, H124 1.09, H123 1.09, Ga121 1.96"}, "bader_charges_e": {"Ga121": 1.31, "C122": -0.41}, "homo_lumo_gap_eV": {"r²SCAN+rVV10": 5.44, "HSE06-D3(BJ)": 6.18}}, {"state": "the surface after the step", "is": "a minimum", "energy_eV": -1.26, "lengths_Å": {"Ga121–In119": 2.76, "C122–In3": 2.19, "Ga121–C122": 3.29}, "stiff_vibrations_per_cm": [1425, 1444, 2975, 3072, 3113], "bonded_neighbours_Å": {"In3": "C122 2.19, N15 2.19, N13 2.20, N17 2.20", "In119": "Ga121 2.76, In1 2.80, In4 2.82, In6 3.29", "Ga121": "C130 1.97, C126 2.04, In119 2.76, In6 2.77", "C122": "H123 1.09, H124 1.09, H125 1.10, In3 2.19"}, "bader_charges_e": {"In3": 1.46, "In119": 0.17, "Ga121": 0.67, "C122": -0.39, "sum over the atoms from the gas": -0.59}, "gap_eV": {"r²SCAN+rVV10": 0.12, "HSE06-D3(BJ)": 0.3}, "band_edges_from_the_vacuum_eV": {"r²SCAN+rVV10": {"highest_filled": -4.13, "lowest_empty": -4.01}, "HSE06-D3(BJ)": {"highest_filled": -4.17, "lowest_empty": -3.87}}, "dipole_e_Å": 1.85, "other_bonds_since_the_reactants": "In6–Ga121 formed"}]}, "structures": {"about": "Positions in Å of the reacting groups and the atoms that hold them, with the vacuum along +z. The slab is periodic in its plane, so two bonded atoms may be printed a cell apart. The minima and saddles are r²SCAN+rVV10's.", "the surface before the step": "In1 4.09 0.00 17.43; In3 1.02 1.77 16.97; In4 7.15 1.78 17.42; In6 4.09 3.54 17.41; N13 2.06 -0.03 16.59; N15 -1.06 1.77 16.59; N17 2.06 3.57 16.60; In119 5.10 1.76 19.38", "the surface after the step": "In1 4.03 0.00 17.32; In3 1.00 1.78 17.44; In4 7.16 1.81 17.31; In6 4.08 3.48 17.37; N13 2.02 0.02 16.59; N15 -1.02 1.77 16.61; N17 2.05 3.53 16.62; In119 5.38 1.26 19.42; Ga121 3.92 3.50 20.13; C122 1.12 1.83 19.63; H123 1.80 1.07 20.00; H124 0.13 1.68 20.06; H125 1.46 2.83 19.94; C126 4.31 2.38 21.79; H127 4.83 1.41 21.84; H128 4.85 3.06 22.45; H129 3.31 2.20 22.19; C130 3.15 5.12 20.93; H131 2.43 4.82 21.70; H132 3.97 5.66 21.41; H133 2.67 5.78 20.22"}, "notes_on_the_results": {"doubts": ["One of the potential's lowest adsorbed complexes reacted as DFT relaxed it, by this step or another, so there may be a way with no barrier, or a deeper well before the saddle."]}, "run_times": ["relaxations with the learned potential PET-MAD and D3(BJ) (120 atoms): 31 s on 8 vCPUs (AMD EPYC).", "search for the step's paths with the learned potential PET-MAD and D3(BJ), 2 runs (133 atoms): 2,446 to 3,867 s each on 16 vCPUs (AMD EPYC, Intel Xeon).", "r²SCAN+rVV10 relaxation in our DFT code, with the learned potential PET-MAD choosing the steps, 6 runs (120 to 133 atoms): 112 to 1,332 s each on 16 vCPUs (AMD EPYC, Intel Xeon).", "r²SCAN+rVV10 single point in our DFT code, with a search for lower electronic states, 6 runs (120 to 133 atoms): 306 to 1,886 s each on 16 vCPUs (AMD EPYC, AMD EPYC 9755, Intel Xeon).", "r²SCAN+rVV10 relaxation of a molecule in our DFT code, with the learned potential PET-MAD choosing the steps (13 atoms): 36 s on 8 vCPUs (AMD EPYC).", "r²SCAN+rVV10 single point of a molecule in our DFT code, with a search for lower electronic states (13 atoms): 30 s on 8 vCPUs (AMD EPYC).", "r²SCAN+rVV10 search for saddles and their ends in our DFT code, with the learned potential PET-MAD choosing the steps, 2 runs (133 atoms): 1,346 to 3,197 s each on 16 vCPUs (AMD EPYC, Intel Xeon).", "search for the lowest product with the learned potential PET-MAD and D3(BJ) (133 atoms): 598 s on 16 vCPUs (AMD EPYC).", "rev-vdW-DF2 single point of a molecule in our DFT code, with a search for lower electronic states (13 atoms): 36 s on 8 vCPUs (AMD EPYC).", "RPBE single point of a molecule in our DFT code, with a search for lower electronic states (13 atoms): 21 s on 8 vCPUs (AMD EPYC).", "HSE06-D3(BJ) single point of a molecule in our DFT code, with a search for lower electronic states (13 atoms): 51 s on 8 vCPUs (AMD EPYC).", "rev-vdW-DF2 single point in our DFT code, with a search for lower electronic states, 2 runs (120 to 133 atoms): 359 to 1,159 s each on 16 vCPUs (AMD EPYC, Intel Xeon).", "RPBE single point in our DFT code, with a search for lower electronic states, 2 runs (120 to 133 atoms): 481 to 846 s each on 16 vCPUs (AMD EPYC, Intel Xeon).", "HSE06-D3(BJ) single point in our DFT code, with a search for lower electronic states, 2 runs (120 to 133 atoms): 36 to 41 s each on one H100.", "r²SCAN+rVV10 force constants by finite differences in our DFT code, 2 runs (120 to 133 atoms): 1,024 to 2,778 s each on 16 vCPUs (AMD EPYC).", "r²SCAN+rVV10 force constants by finite differences in our DFT code (13 atoms): 371 s on 8 vCPUs (Intel Xeon)."]}